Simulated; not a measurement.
{"formula": "ZrW2O8", "space_group": "P2_13", "property": "an insulator's optical gap, which is its quasiparticle gap less the exciton's binding", "method": {"name": "G₀W₀ with the Bethe–Salpeter equation, starting from the crystal as relaxed in r²SCAN", "program": "dft", "as_run": ["Optical gap by G₀W₀ and the Bethe–Salpeter equation, in the DFT code, from r²SCAN's states on its structure from r²SCAN. Spin–orbit coupling, phonons and the ions' screening are left out."], "by_quantity": ["optical gap: G₀W₀ and the Bethe–Salpeter equation, for the lowest exciton, which may be dark or indirect"], "in_general": "The lowest singlet exciton's binding energy is taken off G₀W₀'s gap from r²SCAN, which copper can make 1 eV too low. Spin–orbit coupling, phonons and the ions' screening are left out. The result missed 45 measured optical gaps above 3 eV by 0.4 eV on average, against HSE06's 0.8. It was 0.3 eV too high in d⁰ and f⁰ oxides under 5 eV, probably partly because our basis is incomplete, and averaged 0.3 too low above 5 eV. The DFT code calculates the quasiparticle levels and solves the equation. Our own scripts extrapolate both in k-points and basis, subtract the binding from the gap, and use the Wannier–Mott formula for an exciton that is too wide.", "caveats": ["No parameter was fitted to measurement, but r²SCAN is G₀W₀'s usual start here because it came nearest to measured gaps in tests, which may have included this crystal."]}, "notes": ["Optical gap by G₀W₀ and the Bethe–Salpeter equation, in the DFT code, from r²SCAN's states on its structure from r²SCAN. Spin–orbit coupling, phonons and the ions' screening are left out."], "caution": "Some of these results are doubtful; see the notes after them.", "values": {"optical_gap_by_G₀W₀_and_the_Bethe–Salpeter_equation_in_eV": 4.41, "energy_of_the_lowest_direct_exciton_by_G₀W₀_and_the_Bethe–Salpeter_equation_in_eV": 4.49, "excess_of_the_least_direct_gap_over_the_band_gap_by_G₀W₀_before_the_exciton_in_eV": 0.08, "binding_energy_of_the_exciton_that_the_optical_gap_counts_in_eV": 1.58, "band_gap_by_G₀W₀_before_the_exciton_in_eV": 5.99, "is_found_to_have_a_dark_or_weak_lowest_exciton_with_no_bright_line_within_0.4_eV_(counted_as_no_if_its_brightness_isn't_calculated)": false}, "structure": {"cell": {"a": 9.21}, "sites": [["Zr", "4a", 0.2516, 0.2516, 0.2516], ["W", "4a", 0.5914, 0.5914, 0.5914], ["W", "4a", 0.8497, 0.8497, 0.8497], ["O", "4a", 0.484, 0.484, 0.484], ["O", "4a", 0.7409, 0.7409, 0.7409], ["O", "12b", 0.036, 0.8064, 0.8166], ["O", "12b", 0.0442, 0.3036, 0.188]], "relaxed_in": "r²SCAN", "starting_structure": "a measured one from the Crystallography Open Database"}, "notes_on_the_results": {"notes": ["Band gap by G₀W₀: 5.99 eV, indirect, from R to X. The least direct gap is 6.07 eV, at X.", "On r²SCAN's bands, all moved by one shift, the equation binds the lowest singlet exciton by 1.61 eV below the least direct gap, with an electronic permittivity of 3.18 in the random-phase approximation, after numerical corrections to the 1.21 and 1.20 eV that meshes of 8 and 32 k-points give. On G₀W₀'s own levels, by a run on a coarse mesh, that becomes 1.58 eV.", "The lowest singlet is dark, with an oscillator strength under 0.0001 per nm³. It sets the optical gap all the same, since it can still absorb a little, by itself or with a phonon. Where the first bright line lies isn't settled.", "Optical gap: 4.41 eV, with a numerical error of about 0.22 eV. The binding energy is taken off the band gap, which lies a little under the least direct one.", "Spin–orbit coupling narrows r²SCAN's gap by 0.04 eV, which isn't included."], "on_the_method": {"uncertainty_of_the_calculation": {"optical gap": "0.22 eV"}}}, "run_times": {"this_calculation": ["G₀W₀@r²SCAN quasiparticle energies with their ground state, 3 runs (44 atoms): from 24 s (1 k-point, 2,140 bands, 105 eV screening cutoff) to 1.9 min (2×2×2 k-mesh, 1,950 bands, 100 eV screening cutoff) on 16 vCPUs (AMD EPYC), summing to 3.2 min.", "G₀W₀@r²SCAN quasiparticle energies with their ground state (44 atoms, 1 k-point, 1,950 bands, 100 eV screening cutoff): 51 s on 4 vCPUs (AMD EPYC).", "G₀W₀@r²SCAN quasiparticle energies with their ground state, 2 runs (44 atoms, 1 k-point): 56 s (3,991 bands, 165 eV screening cutoff) and 6.4 min (7,668 bands, 260 eV screening cutoff) on 60 vCPUs.", "r²SCAN single point with band energies, 4 runs (44 atoms): from 9 s (3×3×3 k-mesh, bands at 3 k-points) to 64 s (54 k-points, bands at 53 k-points) on 16 vCPUs (AMD EPYC), summing to 96 s.", "r²SCAN DFPT permittivity and Born charges with their ground state (44 atoms, 3×3×3 k-mesh): 2.2 min on 16 vCPUs (AMD EPYC).", "BSE@r²SCAN singlet and triplet excitons with their ground state and RPA screening, 3 runs (44 atoms, 78 valence and 11 conduction bands, 627 empty bands in the screening, 50 eV screening cutoff): from 97 s (2×2×2 k-mesh) to 6.4 min (32 k-points) on 16 vCPUs (AMD EPYC), summing to 10 min.", "BSE@r²SCAN singlet and triplet excitons with their ground state and RPA screening (44 atoms, 2×2×2 k-mesh, 96 valence and 43 conduction bands, 2,047 empty bands in the screening, 110 eV screening cutoff): 7.7 min on 32 vCPUs (AMD EPYC).", "BSE@G₀W₀@r²SCAN singlet exciton with its quasiparticle energies and ground state (44 atoms, 2×2×2 k-mesh, 78 valence and 11 conduction bands, 1,774 empty bands in the screening, 100 eV screening cutoff): 48 min on 16 vCPUs (Intel Xeon).", "r²SCAN+SOC single point with band energies (44 atoms, 3×3×3 k-mesh, with a search for the band edges over many further k-points): 52 s on 16 vCPUs (AMD EPYC).", "Together these used 29 vCPU-hours."]}}